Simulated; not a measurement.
{"formula": "Mg3ZrCu8", "space_group": "P3m1", "property": "optical response and colour of a metal", "method": {"name": "r²SCAN", "program": "dft", "known_error": "In our tests on 21 metals, its reflectance near 633 nm missed the measured one by 4 percentage points in the median, but by 19 to 28 in copper, TiN and AuAl₂, and in an earlier test by 38 in VN."}, "notes": ["The spectrum is that of independent particles, without local fields or spin–orbit coupling. The free electrons' damping isn't calculated, but taken as 0.1 eV. The transitions between bands are smeared by 0.1 eV, and their lifetimes, which would smooth peaks and dips, are left out.", "A reflectance is a flat surface's at normal incidence, and the colour is that of its mirror reflection in daylight. They and ε are means over polarisations. The film is free-standing and has that mean ε, and the sunlight is AM1.5G. The sphere is far smaller than the wavelength, and a value for a range is a mean over photon energy.", "r²SCAN puts the filled d bands of Cu too high, so any transitions from them begin too low, in a true metal by some tenths of an eV.", "The lowest plasmon is taken as the first energy at which ε₁ rises through zero with an ε₂ under 2, or under 5 if that zero is sharp. The strongest peak of energy loss can lie far higher. Over 8 eV ε₁ often grazes zero, so the plasmon can be many eV wide, and another zero could have counted. Its energy hasn't been tested against measurement."], "values": {"unscreened_plasma_energy_of_free_electrons_eV": 3.72, "least_unscreened_plasma_energy_over_polarisations_eV": 3.23, "polarisation_of_plasmon_and_onset": "across c", "lowest_plasmon_eV": 12.17, "interband_onset_eV": null, "reflectance_percent": {"450 nm": 62, "550 nm": 68, "633 nm": 70, "650 nm": 70}, "permittivity_at_633_nm": {"ε1": -14, "ε2": 18}, "interband_ε2": {"0.5 eV": 148, "0.75 eV": 82, "1 eV": 61, "1.25 eV": 40, "1.5 eV": 26, "2 eV": 18, "3 eV": 8.5, "5 eV": 6.2}, "plasmonic_quality_−ε1/ε2_at_633_nm": 0.77, "colour_CIELAB": {"L*": 86, "a*": 0, "b*": 4, "C*": 4}, "sunlight_absorbed_by_an_opaque_piece_percent": 28, "daylight_through_a_10_nm_film_percent": 25, "width_of_hyperbolic_range_eV": 0.0, "absorption_of_a_small_sphere_in_water_um2_per_um3": {"400 to 700 nm": 18, "700 to 1350 nm": 3.2}, "mean_interband_ε2_from_800_to_2500_nm": 65}, "structure": {"cell": {"a": 4.944, "c": 8.031}, "sites": [["Mg", "1a", 0, 0, 0], ["Mg", "1a", 0, 0, 0.3709], ["Mg", "1b", "1/3", "2/3", 0.4815], ["Zr", "1b", "1/3", "2/3", 0.8635], ["Cu", "1c", "2/3", "1/3", 0.4318], ["Cu", "1c", "2/3", "1/3", 0.9299], ["Cu", "3d", 0.4984, 0.5016, 0.1785], ["Cu", "3d", 0.836, 0.164, 0.6798]], "relaxed_in": "r²SCAN", "starting_structure": "a calculated one from the Alexandria database"}, "ground_state": {"method": "r²SCAN", "program": "dft", "energy_above_hull_meV_per_atom": 3, "magnetic_order": "none"}, "notes_on_the_results": {"notes": ["The free electrons' plasma energy is 3.72 eV (3.9 across c and 3.2 along c). The plasmon is given for light polarised across c, where the crystal conducts best. With the transitions between bands, the lowest plasmon lies at 12.17 eV, where that polarisation's ε₁ rises through zero and ε₂, with the free electrons' part, is 1.2.", "For light polarised across c, the ε₂ of the transitions between bands is already over 1 at 0.3 eV, the lowest energy that is looked at, so no onset is given. A clear window, in which it stays under 1 just above the plasmon, is looked for only where the plasmon lies under 5 eV.", "The absorption of a small sphere of it in water has no strong, clear peak between 0.5 and 5 eV, but rises to 87 μm² per μm³ by 5 eV. The sphere's plasmon needs ε₁ near −3.5 and a small ε₂.", "From 0.3 eV, the lowest energy that is looked at, to 0.45 eV, ε₁ is negative for one polarisation and positive for another. But to count as hyperbolic it has to be larger in size than ε₂ in both, and no such range is 0.05 eV wide. Within that stretch it comes nearest at 0.32 eV, where ε is −111 + 216i across c and 54 + 231i along c."]}, "run_times": {"this_property": ["r²SCAN single point with independent-particle optics (12 atoms, 450 k-points, 156 bands, k·p interpolation between the k-points): 2.5 min on 4 vCPUs (AMD EPYC)."]}}